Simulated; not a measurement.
{"formula": "LuCoC2", "space_group": "Amm2", "property": "plasma frequency and Fermi velocity", "method": {"name": "r²SCAN", "program": "The DFT code and BoltzTraP2 26.3.1", "known_error": "In our tests on 28 metals, its plasma frequencies missed the measured ones by 13% in the median and were mostly too high, most of all in the magnets Fe and FeSn, at 1.7 and 2.6 times the measured."}, "notes": ["BoltzTraP2 interpolated the bands from 704 irreducible k-points. The sums over the Fermi surface are at 300 K, without spin–orbit coupling. The plasma frequency is Drude's, unscreened. All electrons are taken to have one mean free path λ, which isn't calculated. Correlations that make electrons heavier are left out."], "caution": "The crystal's structure or ground state is in some doubt; see the notes after the results.", "values": {"plasma_frequency_eV": 2.61, "rms_fermi_velocity_1e5_m_per_s": 2.73, "resistivity_times_mean_free_path_1e-16_ohm_m2": 21.3, "lowest_plasma_frequency_eV": 2.08, "highest_plasma_frequency_eV": 3.24, "resistivity_times_mean_free_path_along_best_axis_1e-16_ohm_m2": 13.7, "resistivity_times_mean_free_path_along_worst_axis_1e-16_ohm_m2": 32.2}, "structure": {"cell": {"a": 3.435, "b": 4.442, "c": 5.911}, "sites": [["Lu", "2a", 0, 0, 0], ["Co", "2b", 0.5, 0, 0.3833], ["C", "4e", 0.5, 0.1549, 0.6928]], "relaxed_in": "r²SCAN", "starting_structure": "a calculated one from the Materials Project"}, "ground_state": {"method": "r²SCAN", "program": "dft", "energy_above_hull_meV_per_atom": 0, "magnetic_order": "none"}, "notes_on_the_results": {"notes": ["The plasma frequency is 3.24 eV along a, 2.38 along c and 2.08 along b, with a root mean square of 2.61.", "The resistivity times λ is 13.7 × 10⁻¹⁶ Ω m² along a, 27.2 along c and 32.2 along b, with a harmonic mean of 21.3.", "The remaining notes are on the crystal's structure and ground state.", "Learned potentials relaxed some other structures of this formula and put them higher, and DFT didn't calculate them, so one may still be lower."]}, "run_times": {"this_property": ["r²SCAN single point with band energies, 3 runs (4 atoms, 972 k-points): from 16 s (bands at 288 k-points) to 17 s (bands at 320 k-points) on 4 vCPUs, summing to 49 s.", "BoltzTraP2, band interpolation and Boltzmann transport, 2 runs (4 atoms, 2 bands): 3 s (288 irreducible k-points) and 4 s (704 irreducible k-points) on 4 vCPUs (AMD EPYC).", "Together these used 3.7 vCPU-minutes."]}}